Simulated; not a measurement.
{"formula": "InGa2Sn2", "space_group": "I4/mmm", "property": "plasma frequency and Fermi velocity", "method": {"name": "r²SCAN", "program": "The DFT code and BoltzTraP2 26.3.1", "known_error": "In our tests on 28 metals, its plasma frequencies missed the measured ones by 13% in the median and were mostly too high, most of all in the magnets Fe and FeSn, at 1.7 and 2.6 times the measured."}, "notes": ["BoltzTraP2 interpolated the bands from 990 irreducible k-points. The sums over the Fermi surface are at 300 K, without spin–orbit coupling. The plasma frequency is Drude's, unscreened. All electrons are taken to have one mean free path λ, which isn't calculated. Correlations that make electrons heavier are left out.", "The remaining notes are on the crystal's structure and ground state.", "r²SCAN puts grey tin, the reference for Sn, about 0.1 eV per atom too far below white tin, the metal (against the real difference in Mehl et al., arXiv:2010.07168). So a metal's formation energy can be about 0.1 eV too high for each Sn atom, as our fit to measured intermetallics also finds, with a wide scatter. That changes its energy above the hull only where elemental Sn is a competing phase."], "values": {"plasma_frequency_eV": 5.96, "rms_fermi_velocity_1e5_m_per_s": 9.89, "resistivity_times_mean_free_path_1e-16_ohm_m2": 14.8, "lowest_plasma_frequency_eV": 4.11, "highest_plasma_frequency_eV": 6.69, "resistivity_times_mean_free_path_along_best_axis_1e-16_ohm_m2": 12.2, "resistivity_times_mean_free_path_along_worst_axis_1e-16_ohm_m2": 25.5}, "structure": {"cell": {"a": 4.854, "c": 10.775}, "sites": [["In", "2a", 0, 0, 0], ["Ga", "4e", 0, 0, 0.3865], ["Sn", "4d", 0, 0.5, 0.25]], "relaxed_in": "r²SCAN", "starting_structure": "a calculated one from the Alexandria database"}, "ground_state": {"method": "r²SCAN", "program": "dft", "energy_above_hull_meV_per_atom": 126, "magnetic_order": "none"}, "notes_on_the_results": {"notes": ["The plasma frequency is 6.69 eV in the ab plane and 4.11 along c, with a root mean square of 5.96. On their own k-mesh, these sums have 0.35 states per eV and atom at the Fermi level.", "The resistivity times λ is 12.2 × 10⁻¹⁶ Ω m² in the ab plane and 25.5 along c, with a harmonic mean of 14.8."]}, "run_times": {"this_property": ["r²SCAN single point with band energies, 5 runs (5 atoms, 400 k-points): from 14 s (bands at 66 k-points) to 54 s (bands at 320 k-points) on 4 vCPUs (Intel Xeon), summing to 2.4 min.", "r²SCAN single point with band energies, 2 runs (5 atoms, 400 k-points): 16 s (bands at 380 k-points) and 17 s (bands at 990 k-points) on 16 vCPUs (Intel Xeon).", "BoltzTraP2, band interpolation and Boltzmann transport, 4 runs (5 atoms, 4 bands): from 9 s (153 irreducible k-points) to 15 s (990 irreducible k-points) on 4 vCPUs, summing to 45 s.", "Together these used 22 vCPU-minutes."]}}